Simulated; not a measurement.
{"formula": "Cd2Si2AsP3", "space_group": "C2", "property": "point defect", "of": {"defect": "interstitial H"}, "method": {"name": "HSE06 supercell at one k-point, with the atoms held where r²SCAN left them after a search in PBEsol, and corrected for its size", "program": "VASP 6.6.1, with our DFT code for the band gap and the permittivities, and pydefect 0.10.1 for the correction", "known_error": "Hydrogen's levels were 0.09 eV from measured ones on average in eight semiconductors."}, "notes": ["Charges from +1 to −1 were calculated, in a supercell of 48 atoms whose images lie 10.5 Å apart. There, at one mean-value k-point, away from Γ, VASP relaxed 13 defect structures with PBEsol, and then, with r²SCAN, the best at each charge that the defect held. A relaxation stops, often at its first step in the second functional, once it is predicted to gain under 4 meV more in the first or 8 meV in the second, and that gain is counted. One that runs out of steps may have up to 50 meV left. The size correction (after Kumagai and Oba) uses a static permittivity of 12.1 to 12.8 by axis.", "Only its likeliest places were calculated, so a lower one may have been missed. Only the nearest neighbours are listed, so longer bonds may be left out.", "The remaining notes are on the crystal's structure and ground state.", "The gap in r²SCAN is typically 20 to 30% too narrow, by our tests."], "structure": {"cell": {"a": 12.007, "b": 5.73, "c": 5.77, "beta": 118.15}, "sites": [["Cd", "4c", 0.1289, 0, 0.8713], ["Si", "4c", 0.1271, 0.4871, 0.3822], ["As", "2a", 0, 0.7016, 0], ["P", "2b", 0, 0.2861, 0.5], ["P", "4c", 0.2497, 0.2394, 0.2969]], "relaxed_in": "r²SCAN", "starting_structure": "a calculated one from the Open Quantum Materials Database"}, "values": {"host_band_gap_eV": 1.91, "stable_charges": [1, -1], "transition_levels": [{"charges": "+1/-1", "above_valence_band_eV": 1.31, "below_conduction_band_eV": 0.6}]}, "ground_state": {"method": "r²SCAN", "program": "our DFT code", "energy_above_hull_meV_per_atom": 3, "magnetic_order": "none"}, "notes_on_the_results": {"notes": ["VASP then ran HSE06 on three of the defect's structures and on the perfect cell, with the atoms held. Those are the states that were stable in r²SCAN or might become so, and the hybrid hasn't tested any other charge. The valence-band top is the perfect cell's highest level, moved by r²SCAN's step from its k-point to the true top, and the gap of 1.9 eV is HSE06's by our DFT code.", "As the Fermi level rises through the gap, the defect's charge goes from +1 to −1. (+1/−1) lies 1.31 eV above the valence-band top and 0.60 eV below the conduction-band bottom. It takes more than one electron at once (negative U), and there the charge 0 lies 0.57 eV higher by a hydrogen-like estimate.", "Counting from the valence-band top, the study from r²SCAN's energies, in the same gap, has (+1/−1) at 1.23 eV.", "At a charge of +1, it has 1 P at 1.42 Å. At a charge of −1, it has 1 Si at 1.52 Å."]}, "run_times": {"this_property": ["Our DFT code, r²SCAN single point (8 atoms, 60 k-points): 8 s on 4 vCPUs (AMD EPYC).", "Our DFT code, HSE06 single point with band energies (8 atoms, 60 k-points, bands at 5 k-points): 96 s on 16 vCPUs (AMD EPYC).", "Our DFT code, r²SCAN single point with band energies (8 atoms, 5×5×5 k-mesh, bands at 4 k-points): 11 s on 4 vCPUs (AMD EPYC).", "Our DFT code, r²SCAN DFPT Γ-point phonons, permittivity and Born charges with their ground state (8 atoms, 96 k-points, further k-points of its own for the field's response): 45 s on 16 vCPUs (AMD EPYC).", "pydefect, finite-size charge corrections, 15 runs: 2 to 3 s each on 4 vCPUs, summing to 31 s.", "Its runs, timed or not, include those on the perfect crystal, and the semilocal search for the defect's structures."]}}